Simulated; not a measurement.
{"formula": "FePd8Zn2", "space_group": "Immm", "property": "plasma frequency and Fermi velocity", "method": {"name": "r²SCAN", "program": "The DFT code and BoltzTraP2 26.3.1", "known_error": "In our tests on 28 metals, its plasma frequencies missed the measured ones by 13% in the median and were mostly too high, most of all in the magnets Fe and FeSn, at 1.7 and 2.6 times the measured."}, "notes": ["BoltzTraP2 interpolated the bands from 1513 irreducible k-points. The sums over the Fermi surface are at 300 K, without spin–orbit coupling. The plasma frequency is Drude's, unscreened. All electrons are taken to have one mean free path λ, which isn't calculated. Correlations that make electrons heavier are left out.", "These are the figures of the magnetic order that is given, and can change much with that order.", "The remaining notes are on the crystal's structure and ground state.", "r²SCAN puts the magnetic metals Cr, Fe and Co too low in energy beside many of their compounds, so one that has been made can seem unstable, most of all where that element is among its competing phases.", "r²SCAN can give a metal moments that are too large, or that the real one lacks, and can choose the wrong order."], "structure": {"cell": {"a": 4.064, "b": 6.85, "c": 11.705}, "sites": [["Fe", "2a", 0, 0, 0], ["Pd", "4h", 0, 0.1957, 0.5], ["Pd", "4j", 0.5, 0, 0.1449], ["Pd", "8l", 0, 0.2775, 0.1581], ["Zn", "4i", 0, 0, 0.3068]], "relaxed_in": "r²SCAN", "starting_structure": "a calculated one from the Alexandria database"}, "values": {"plasma_frequency_eV": 3.82, "rms_fermi_velocity_1e5_m_per_s": 4.02, "resistivity_times_mean_free_path_1e-16_ohm_m2": 15.9, "lowest_plasma_frequency_eV": 3.65, "highest_plasma_frequency_eV": 4.07, "resistivity_times_mean_free_path_along_best_axis_1e-16_ohm_m2": 14.5, "resistivity_times_mean_free_path_along_worst_axis_1e-16_ohm_m2": 16.7, "spin_polarisation_of_current_percent": 22}, "ground_state": {"method": "r²SCAN", "program": "dft", "energy_above_hull_meV_per_atom": 76, "magnetic_order": "ferromagnetic"}, "notes_on_the_results": {"notes": ["The plasma frequency is 4.07 eV along b, 3.72 along a and 3.65 along c, with a root mean square of 3.82.", "The resistivity times λ is 14.5 × 10⁻¹⁶ Ω m² along b, 16.7 along c and 16.7 along a, with a harmonic mean of 15.9.", "The mean plasma frequency is 2.98 eV for the majority spin and 2.39 eV for the minority spin, which add in squares. In these sums the two spins have 0.16 and 0.35 states per eV and atom, with root-mean-square velocities of 5.61 and 3.03 × 10⁵ m/s. With one relaxation time, the current's spin polarisation is 22%, in favour of the majority spin."]}, "run_times": {"this_property": ["r²SCAN single point with band energies, 11 runs (11 atoms, 640 k-points, spin-polarised): from 28 s (bands at 379 k-points) to 71 s (bands at 320 k-points) on 16 vCPUs, summing to 9.3 min.", "BoltzTraP2, band interpolation and Boltzmann transport, 4 runs (11 atoms): from 13 s (14 bands, 221 irreducible k-points) to 26 s (14 bands, 1,513 irreducible k-points) on 4 vCPUs (AMD EPYC), summing to 68 s.", "Together these used 2.6 vCPU-hours."]}}